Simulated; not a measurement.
{"formula": "BaAu4SnSb2", "space_group": "P4/mmm", "property": "band gap", "method": {"name": "HSE06, without phonons or spin–orbit coupling, but for the values that name the coupling", "program": "dft", "known_error": "In our tests HSE06 closed several narrow gaps, of up to 0.3 eV, and an optical one of 0.75 eV. A zero can also be false where the real crystal has a lower symmetry."}, "structure": {"cell": {"a": 4.917, "c": 8.265}, "sites": [["Ba", "1a", 0, 0, 0], ["Au", "4i", 0, 0.5, 0.3264], ["Sn", "1b", 0, 0, 0.5], ["Sb", "2h", 0.5, 0.5, 0.1763]], "relaxed_in": "r²SCAN+rVV10", "starting_structure": "a calculated one from the Alexandria database"}, "values": {"band_gap_eV": 0.0, "band_gap_with_spin_orbit_eV": 0.0}, "ground_state": {"method": "r²SCAN+rVV10", "program": "dft", "energy_above_hull_meV_per_atom": 69, "band_gap_eV": 0.0, "band_gap_with_spin_orbit_eV": 0.0, "magnetic_order": "none"}, "notes_on_the_results": {"notes": ["When HSE06 is made self-consistent with spin–orbit coupling, there is still no gap."]}, "run_times": {"this_property": ["HSE06 single point with band energies (8 atoms, 72 k-points, bands at 6 k-points): 25 s on 16 vCPUs (AMD EPYC).", "r²SCAN+SOC single point with band energies (8 atoms, 128 k-points, with a search for the band edges over many further k-points): 29 s on 16 vCPUs (AMD EPYC).", "HSE06+SOC single point with band energies (8 atoms, 72 k-points, bands at 2 k-points): 87 s on 32 vCPUs (AMD EPYC).", "r²SCAN single point, 2 runs (8 atoms): 7 s (75 k-points) and 19 s (432 k-points) on 4 vCPUs (AMD EPYC).", "r²SCAN single point with band energies (8 atoms, 216 k-points, bands at 121 k-points): 29 s on 4 vCPUs (AMD EPYC).", "Together these used 64 vCPU-minutes."]}}